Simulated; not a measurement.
{"formula": "C12H8CuIN2", "space_group": "P-1", "property": "spin–orbit splittings at the band edges", "method": {"name": "r²SCAN with spin–orbit coupling", "program": "dft", "known_error": "In our tests on 11 semiconductors with no atom heavier than tellurium, r²SCAN's split-off energies were typically 5% under the measured ones (in Carrier and Wei, arXiv:cond-mat/0403409), while its gaps are usually too narrow, and its spin splittings have had only one test against measurement (Sakano et al., arXiv:1205.3005)."}, "notes": ["The bands, and so the gap, were made self-consistent with spin–orbit coupling, with no atom moved.", "The crystal has an inversion, which with time reversal keeps every level twofold, so no band's spins are split.", "Coordinates of k are in the reciprocal axes of the conventional cell.", "The remaining notes are on the crystal's structure and ground state.", "r²SCAN binds monovalent Cu in halides too weakly against divalent Cu and the metal, by 0.3 to 0.5 eV for each Cu atom in our tests against measurement. So it makes the real CuCl, CuBr and CuI unstable, and halides with less Cu too stable.", "r²SCAN+rVV10 puts Cu's and Ag's filled d levels too high, so such a compound's gap is typically 0.6 to 1.1 eV too narrow, and can close."], "structure": {"cell": {"a": 7.353, "b": 9.219, "c": 8.929, "alpha": 97.96, "beta": 101.93, "gamma": 110}, "sites": [["N", "2i", 0.076, 0.2375, 0.3018], ["N", "2i", 0.2729, 0.4486, 0.1549], ["H", "2i", 0.0343, 0.1631, 0.5026], ["H", "2i", 0.0719, 0.4238, 0.7101], ["H", "2i", 0.1978, 0.8451, 0.3098], ["H", "2i", 0.2797, 0.0725, 0.633], ["H", "2i", 0.3674, 0.6551, 0.8781], ["H", "2i", 0.3664, 0.0473, 0.1778], ["H", "2i", 0.4082, 0.128, 0.9263], ["H", "2i", 0.4907, 0.6614, 0.1649], ["Cu", "2i", 0.3456, 0.4273, 0.3839], ["C", "2i", -0.0043, 0.7904, 0.8564], ["C", "2i", 0.0304, 0.3066, 0.9021], ["C", "2i", 0.025, 0.8639, 0.6241], ["C", "2i", 0.1074, 0.3239, 0.0652], ["C", "2i", 0.1274, 0.4298, 0.8344], ["C", "2i", 0.1414, 0.8316, 0.1843], ["C", "2i", 0.1695, 0.9226, 0.9446], ["C", "2i", 0.2002, 0.9973, 0.7011], ["C", "2i", 0.2363, 0.9424, 0.1107], ["C", "2i", 0.2718, 0.0273, 0.8621], ["C", "2i", 0.2908, 0.5594, 0.9286], ["C", "2i", 0.3596, 0.5633, 0.0878], ["I", "2i", 0.3845, 0.6926, 0.5482]], "relaxed_in": "r²SCAN+rVV10", "starting_structure": "a measured one from the Crystallography Open Database"}, "values": {"r²SCAN_gap_without_the_coupling_eV": 0.91, "r²SCAN_gap_with_the_coupling_eV": 0.9, "valence_top_at": "near k = (−0.33, 0.33, 0.08)", "conduction_bottom_at": "near k = (0.17, −0.5, 0.5)", "valence_spin_splitting_meV": 0, "valence_spin_splitting_coefficient_α_eV_Å": 0, "conduction_spin_splitting_meV": 0, "conduction_spin_splitting_coefficient_α_eV_Å": 0}, "ground_state": {"method": "r²SCAN+rVV10", "program": "dft", "energy_above_hull_meV_per_atom": 197, "magnetic_order": "none"}, "notes_on_the_results": {"notes": ["Without the coupling, the valence edge at Γ has three levels within 272 meV. With it, the second pair of levels there lies 119 meV lower than the first, and the third 300 meV lower. The closest fit to one threefold level has a split-off energy of 151 meV. That doesn't count as a value, since the fit misses one of the levels by 25 meV.", "Without the coupling, the conduction edge isn't a threefold level that lies clear of the other bands, so it gets no split-off energy."]}, "run_times": {"this_property": ["r²SCAN single point, 2 runs (48 atoms): 12 s (18 k-points) and 31 s (80 k-points) on 16 vCPUs (Intel Xeon).", "r²SCAN single point with band energies, 2 runs (48 atoms, 48 k-points): 18 s (bands at 46 k-points) and 54 s (bands at 154 k-points) on 16 vCPUs (Intel Xeon).", "r²SCAN+SOC single point with band energies (48 atoms, 36 k-points, with a search for the band edges over many further k-points): 42 s on 16 vCPUs (Intel Xeon).", "Together these used 42 vCPU-minutes."]}}